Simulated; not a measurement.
{"formula": "Ba4MnSn3O12", "space_group": "Im-3m", "property": "electric field gradients and quadrupole couplings", "method": {"name": "r²SCAN+U (U = 1.7 eV on Mn)", "program": "dft", "known_error": "In our tests on 74 crystals, none a known magnet or with a U, 83 quadrupole couplings lay typically 10% from the measured ones, but small ones can be far off, and in four salts with nearly degenerate d orbitals Fe's Mössbauer splittings were mostly 1.6 to 3 times too large."}, "notes": ["The gradients are for atoms at rest. Vzz is the tensor's principal value of largest size. A coupling is the size of eQVzz/h, for the isotope's tabulated quadrupole moment Q (Stone, IAEA, INDC(NDS)-0833, 2021). A site's number counts its element's sites in the structure's order.", "Spin–orbit coupling is left out, which can move the gradients at and beside Sn. In our tests it moved some heavy elements' by next to nothing, and Bi's in Bi₂Se₃ by over half.", "The gradients are those of the magnetic state, whose order, uneven filling of the orbitals or slight distortion can give a site a gradient or an asymmetry that the structure's symmetry forbids. Where it makes a site's atoms differ, the largest is given. An NQR line leaves out the hyperfine field of that order, which would split it.", "The remaining notes are on the crystal's structure and ground state.", "In our tests on oxides, the gap in r²SCAN with a U missed measured ones by 0.5 eV on average, and was about as often too wide as too narrow.", "r²SCAN+U can choose the wrong magnetic order, or give one to a crystal that really has none."], "caution": "The crystal's structure or ground state is in some doubt; see the notes after the results.", "values": {"sites": {"Ba": {"Vzz_1e21_V_per_m2": -3.89, "asymmetry": 0.0, "isotope": "137Ba", "quadrupole_coupling_size_MHz": 22.2, "highest_NQR_line_MHz": 11.1}, "Mn": {"Vzz_1e21_V_per_m2": 0.0}, "Sn": {"Vzz_1e21_V_per_m2": 4.89, "asymmetry": 0.0}, "O1": {"Vzz_1e21_V_per_m2": 11.1, "asymmetry": 0.0, "Vzz_axis": "along ⟨100⟩ (towards a neighbouring Sn)", "isotope": "17O", "quadrupole_coupling_size_MHz": 6.87, "highest_NQR_line_MHz": 2.06}, "O2": {"Vzz_1e21_V_per_m2": 12.5, "asymmetry": 0.0, "Vzz_axis": "along ⟨100⟩ (along its bonds to Mn and Sn)", "isotope": "17O", "quadrupole_coupling_size_MHz": 7.72, "highest_NQR_line_MHz": 2.32}}}, "structure": {"cell": {"a": 8.154}, "sites": [["Ba", "8c", 0.25, 0.25, 0.25], ["Mn", "2a", 0, 0, 0], ["Sn", "6b", 0, 0.5, 0.5], ["O", "12d", 0.25, 0, 0.5], ["O", "12e", 0.2413, 0, 0]], "relaxed_in": "r²SCAN+U (U = 1.7 eV on Mn)", "starting_structure": "a calculated one from the Alexandria database"}, "ground_state": {"method": "r²SCAN+U", "program": "dft", "energy_above_hull_meV_per_atom": 41, "magnetic_order": "ferromagnetic", "kind_of_order_is_decided_in_this_method": false}, "notes_on_the_results": {"notes": ["By Löwdin's projections, O1's p orbital along the axis of Vzz holds 1.52 electrons, and the two across it 1.78 each on average; O2's p orbital along the axis of Vzz holds 1.49 electrons, and the two across it 1.77 each on average. These counts move charge from anions to cations, so they compare only between sites with like neighbours, and to about 0.03 electron. In our tests such counts followed large changes of a gradient, but not always those of about 10%.", "The remaining notes are on the crystal's structure and ground state.", "The magnetic order is undecided, since the lowest states are too close to rank with confidence. The spins lie 7.1 Å or more apart and hardly couple, so they would be paramagnetic at all but the lowest temperatures.", "The gap depends on the order: in r²SCAN+U and on the same k-points, another state, with opposed spins and no net moment, has a gap that is 0.14 eV wider."]}, "run_times": {"this_property": ["r²SCAN+U single point with electric field gradients (20 atoms, 6×6×6 k-mesh, spin-polarised): 41 s on 4 vCPUs (AMD EPYC).", "r²SCAN+U single point (20 atoms, 6×6×6 k-mesh, spin-polarised): 49 s on 4 vCPUs (AMD EPYC).", "Together these used 6.0 vCPU-minutes."]}}